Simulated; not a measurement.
{"material": "β-Al₁.₂₅In₀.₅Ga₀.₂₅O₃/β-Al₀.₂₅Ga₁.₇₅O₃ on β-Al₁.₂₅In₀.₅Ga₀.₂₅O₃(001)", "family": "junctions of β-Ga₂O₃'s alloys", "design": {"substrate": "beta-Al1.25In0.5Ga0.25O3", "face": "001", "first": "beta-Al1.25In0.5Ga0.25O3", "second": "beta-Al0.25Ga1.75O3"}, "junction": "β-Al₁.₂₅In₀.₅Ga₀.₂₅O₃/β-Al₀.₂₅Ga₁.₇₅O₃ on β-Al₁.₂₅In₀.₅Ga₀.₂₅O₃(001)", "structure": "β-gallia", "substrate": "β-Al₁.₂₅In₀.₅Ga₀.₂₅O₃", "face": "(001)", "method": {"program": "dft", "version": "0.2.0 for most permittivities and relaxations of superlattices", "settings": "PAW at 520 eV. Each layer is relaxed in r²SCAN as a strained bulk crystal. Its band edges are those of a dielectric-dependent hybrid, which is PBE0 with its share of exact exchange set once to the inverse of the layer's electronic permittivity in r²SCAN. r²SCAN adds the shifts from a finer k-mesh and from spin–orbit coupling. The potentials at the atoms of an r²SCAN superlattice line up the two layers, whose middles are held while the interfaces relax, and the barriers are the mean of its two interfaces'."}, "check_against_measurements": {"summary": "The barrier for electrons was compared with 10 measured junctions of β-(Al,Ga)₂O₃ on β-Ga₂O₃ (Bhuiyan et al., 2020, 2021 and 2023; Wakabayashi et al., 2018), each a valence offset from photoemission plus measured gaps, with up to 52% Al, which was rounded to eighths. Its mean error was 0.07 eV in a value and 0.12 eV in a change between two junctions, but nine of the ten come from one laboratory and are uncertain by 0.15 to 0.2 eV, and four are on (100), which isn't offered here since its calculated value depends by up to 0.2 eV on where the alloy's cell is cut. The barrier for holes, on which the type of alignment rests, failed its check, and the face's effect, alloys with In or more Al, other substrates and the gaps are unchecked.", "properties": {"barrier for electrons": {"bar": "met", "least_change_taken_as_resolved": "0.2 eV"}}, "failed": {"barrier for holes": "an error in a change of 0.133 eV, against a bar of 0.06 and 0.125 for predicting no change"}}, "warnings": "An alloy is one small ordered cell, the interfaces are undoped, and the atoms don't vibrate. Whether a layer could be grown, or would relax its strain, separate or take another structure, is untested.", "definitions": "The barrier for electrons is the second layer's conduction edge less the first's, and that for holes is the first's valence edge less the second's. Of the four methods, the last is the result, and the only one that the check against measurements speaks of. The substrate only sets the lattice in the plane. Strain is positive under tension, against a lattice that in an alloy is interpolated linearly between calculated ones.", "barriers_from_the_first_layer_into_the_second_eV": {"r²SCAN": {"electrons": -0.249, "holes": 0.049}, "HSE06": {"electrons": -0.161, "holes": 0.026}, "dielectric-dependent hybrid": {"electrons": -0.257, "holes": -0.177}, "that hybrid with spin–orbit coupling": {"electrons": -0.257, "holes": -0.177}}, "calculated_alignment": "straddling (type I)", "layers": [{"material": "β-Al₁.₂₅In₀.₅Ga₀.₂₅O₃", "is_an_ordered_model_of_an_alloy": true, "strains_along_the_cell_vectors_in_the_plane_percent": [0.0, 0.0], "principal_strains_in_the_plane_percent": [-0.0, 0.0], "strain_along_the_growth_percent": 0.57, "mean_bonds_A": {"In–O": 2.14, "Al–O": 1.974, "Al–O in tetrahedra": 1.784, "Ga–O in tetrahedra": 1.825}, "electronic_permittivity_r2scan": 3.33, "share_of_exact_exchange": 0.301, "orbitals_of_the_edges_r2scan": {"valence": {"O 2p": 0.969, "Al 3p": 0.019}, "conduction": {"O 2s": 0.271, "O 2p": 0.115, "In 5s": 0.273, "In 5p": 0.021, "Al 3s": 0.17, "Al 3p": 0.009, "Ga 4s": 0.14}}, "gap_eV": {"r²SCAN": 3.263, "HSE06": 4.335, "dielectric-dependent hybrid": 5.579, "that hybrid with spin–orbit coupling": 5.581}, "structure_before_relaxing_A": {"symbols": ["O", "O", "O", "O", "O", "O", "O", "O", "O", "O", "O", "O", "In", "Al", "In", "Al", "Al", "Al", "Al", "Ga"], "cell": [[12.339, 0.0, 0.0], [0.0, 3.052, 0.0], [-1.302535, 0.0, 5.647745]], "positions": [[1.892656, 0.0, 0.621252], [8.062156, 1.526, 0.621252], [5.785393, 0.0, 1.45147], [11.954893, 1.526, 1.45147], [9.635145, 0.0, 2.468064], [3.465645, 1.526, 2.468064], [1.40132, 0.0, 3.17968], [7.57082, 1.526, 3.17968], [5.251073, 0.0, 4.196274], [-0.918427, 1.526, 4.196274], [9.143809, 0.0, 5.026493], [2.974309, 1.526, 5.026493], [7.734744, 0.0, 1.773392], [1.565244, 1.526, 1.773392], [3.301721, 0.0, 3.874353], [9.471221, 1.526, 3.874353], [10.96147, 0.0, 1.157788], [4.79197, 1.526, 1.157788], [0.074995, 0.0, 4.489957], [6.244495, 1.526, 4.489957]]}, "structure_after_relaxing_A": {"symbols": ["O", "O", "O", "O", "O", "O", "O", "O", "O", "O", "O", "O", "In", "Al", "In", "Al", "Al", "Al", "Al", "Ga"], "cell": [[12.339, 0.0, 0.0], [0.0, 3.052, 0.0], [-1.257452, 0.0, 5.680108]], "positions": [[1.682344, 0.0, 0.546495], [8.178203, 1.526, 0.579709], [5.603687, 0.0, 1.433982], [11.922593, 1.526, 1.427704], [9.861002, 0.0, 2.579857], [3.318072, 1.526, 2.239357], [1.226405, 0.0, 3.100037], [7.797437, 1.526, 3.419988], [5.401634, 0.0, 4.196953], [-0.82946, 1.526, 4.246765], [9.408895, 0.0, 5.124836], [2.960213, 1.526, 5.162969], [7.758083, 0.0, 1.904318], [1.420105, 1.526, 1.667965], [3.27981, 0.0, 3.797756], [9.679721, 1.526, 3.995256], [11.041863, 0.0, 1.195815], [4.717259, 1.526, 1.137311], [0.037813, 0.0, 4.479862], [6.349803, 1.526, 4.564146]]}}, {"material": "β-Al₀.₂₅Ga₁.₇₅O₃", "is_an_ordered_model_of_an_alloy": true, "strains_along_the_cell_vectors_in_the_plane_percent": [1.16, 0.96], "principal_strains_in_the_plane_percent": [0.96, 1.16], "strain_along_the_growth_percent": -0.65, "mean_bonds_A": {"Al–O": 1.954, "Ga–O": 2.004, "Ga–O in tetrahedra": 1.85}, "electronic_permittivity_r2scan": 3.68, "share_of_exact_exchange": 0.272, "orbitals_of_the_edges_r2scan": {"valence": {"O 2p": 0.985, "Ga 3d": 0.011}, "conduction": {"O 2s": 0.311, "O 2p": 0.026, "Al 3s": 0.041, "Ga 4s": 0.612, "Ga 4p": 0.01}}, "gap_eV": {"r²SCAN": 3.063, "HSE06": 4.2, "dielectric-dependent hybrid": 5.145, "that hybrid with spin–orbit coupling": 5.146}, "structure_before_relaxing_A": {"symbols": ["O", "O", "O", "O", "O", "O", "O", "O", "O", "O", "O", "O", "Al", "Ga", "Ga", "Ga", "Ga", "Ga", "Ga", "Ga"], "cell": [[12.339, 0.0, 0.0], [0.0, 3.052, 0.0], [-1.37513, 0.0, 5.581703]], "positions": [[1.884671, 0.0, 0.613987], [8.054171, 1.526, 0.613987], [5.766735, 0.0, 1.434498], [11.936235, 1.526, 1.434498], [9.603421, 0.0, 2.439204], [3.433921, 1.526, 2.439204], [1.360449, 0.0, 3.142499], [7.529949, 1.526, 3.142499], [5.197134, 0.0, 4.147206], [-0.972366, 1.526, 4.147206], [9.079199, 0.0, 4.967716], [2.909699, 1.526, 4.967716], [7.711949, 0.0, 1.752655], [1.542449, 1.526, 1.752655], [3.251921, 0.0, 3.829048], [9.421421, 1.526, 3.829048], [10.946588, 0.0, 1.144249], [4.777088, 1.526, 1.144249], [0.017281, 0.0, 4.437454], [6.186781, 1.526, 4.437454]]}, "structure_after_relaxing_A": {"symbols": ["O", "O", "O", "O", "O", "O", "O", "O", "O", "O", "O", "O", "Al", "Ga", "Ga", "Ga", "Ga", "Ga", "Ga", "Ga"], "cell": [[12.339, 0.0, 0.0], [0.0, 3.052, 0.0], [-1.399842, 0.0, 5.580384]], "positions": [[1.843352, -0.0, 0.59692], [7.987858, 1.526, 0.656262], [5.838864, 0.0, 1.45779], [11.924824, 1.526, 1.433823], [9.524027, -0.0, 2.389395], [3.435003, 1.526, 2.42958], [1.361243, 0.0, 3.153387], [7.511402, 1.526, 3.114299], [5.1912, -0.0, 4.151054], [-1.022791, 1.526, 4.122483], [9.054356, -0.0, 4.960265], [2.939064, 1.526, 4.996524], [7.688588, -0.0, 1.756244], [1.524902, 1.526, 1.748969], [3.271244, 0.0, 3.841799], [9.393124, 1.526, 3.806481], [10.929111, -0.0, 1.151555], [4.835798, 1.526, 1.183777], [-0.024949, -0.0, 4.407679], [6.185359, 1.526, 4.445559]]}}], "superlattice": {"thicknesses_A": {"β-Al₀.₂₅Ga₁.₇₅O₃": 14.0, "β-Al₁.₂₅In₀.₅Ga₀.₂₅O₃": 14.2}, "atoms_held": [1, 4, 7, 10, 13, 16, 19, 21, 23, 25, 26, 28, 31, 34, 37, 39, 41, 44, 46, 48, 51, 53, 54, 56, 58, 60, 63, 66, 69, 72, 75, 78, 80, 82, 85, 88, 91, 93, 95, 98], "structure_before_relaxing_A": {"symbols": ["O", "O", "O", "O", "O", "O", "O", "O", "O", "O", "O", "O", "O", "O", "O", "O", "O", "O", "O", "O", "O", "O", "O", "O", "O", "O", "O", "O", "O", "O", "Al", "Al", "Al", "Ga", "Ga", "Ga", "Ga", "Ga", "Ga", "Ga", "Ga", "Ga", "Ga", "Ga", "Ga", "Ga", "Ga", "Ga", "Ga", "Ga", "O", "O", "O", "O", "O", "O", "O", "O", "O", "O", "O", "O", "O", "O", "O", "O", "O", "O", "O", "O", "O", "O", "O", "O", "O", "O", "O", "O", "O", "O", "In", "In", "Al", "Al", "In", "In", "In", "Al", "Al", "Al", "Al", "Al", "Al", "Al", "Al", "Al", "Al", "Ga", "Ga", "Ga"], "cell": [[12.339, 0.0, 0.0], [0.0, 3.052, 0.0], [5.695765, 0.0, 28.15123]], "positions": [[1.843352, 0.0, 0.59692], [12.78251, 0.0, 6.177304], [11.382668, 0.0, 11.757688], [7.987858, 1.526, 0.656262], [6.588016, 1.526, 6.236646], [5.188174, 1.526, 11.81703], [5.838864, 0.0, 1.45779], [4.439022, 0.0, 7.038174], [3.03918, 0.0, 12.618558], [11.924824, 1.526, 1.433823], [10.524982, 1.526, 7.014207], [9.12514, 1.526, 12.594591], [9.524027, 0.0, 2.389395], [8.124185, 0.0, 7.969779], [6.724343, 0.0, 13.550163], [3.435003, 1.526, 2.42958], [2.035161, 1.526, 8.009964], [12.974319, 1.526, 13.590348], [1.361243, 0.0, 3.153387], [12.300401, 0.0, 8.733771], [7.511402, 1.526, 3.114299], [6.11156, 1.526, 8.694683], [5.1912, 0.0, 4.151054], [3.791358, 0.0, 9.731438], [11.316209, 1.526, 4.122483], [9.916367, 1.526, 9.702867], [9.054356, 0.0, 4.960265], [7.654514, 0.0, 10.540649], [2.939064, 1.526, 4.996524], [13.878222, 1.526, 10.576908], [7.688588, 0.0, 1.756244], [6.288746, 0.0, 7.336628], [4.888904, 0.0, 12.917012], [1.524902, 1.526, 1.748969], [12.46406, 1.526, 7.329353], [11.064218, 1.526, 12.909737], [3.271244, 0.0, 3.841799], [14.210402, 0.0, 9.422183], [9.393124, 1.526, 3.806481], [7.993282, 1.526, 9.386865], [10.929111, 0.0, 1.151555], [9.529269, 0.0, 6.731939], [8.129427, 0.0, 12.312323], [4.835798, 1.526, 1.183777], [3.435956, 1.526, 6.764161], [14.375114, 1.526, 12.344545], [12.314051, 0.0, 4.407679], [10.914209, 0.0, 9.988063], [6.185359, 1.526, 4.445559], [4.785517, 1.526, 10.025943], [9.893013, 0.0, 17.337509], [8.635561, 0.0, 23.017617], [4.049872, 1.526, 17.370723], [15.13142, 1.526, 23.050831], [13.814356, 0.0, 18.224996], [12.556904, 0.0, 23.905104], [7.794262, 1.526, 18.218718], [6.53681, 1.526, 23.898826], [5.732671, 0.0, 19.370871], [16.814219, 0.0, 25.050979], [11.528741, 1.526, 19.030371], [10.271289, 1.526, 24.710479], [10.694526, 0.0, 14.210943], [9.437074, 0.0, 19.891051], [8.179622, 0.0, 25.571159], [4.926558, 1.526, 14.530894], [16.008106, 1.526, 20.211002], [14.750654, 1.526, 25.89111], [14.869755, 0.0, 15.307859], [13.612303, 0.0, 20.987967], [12.354851, 0.0, 26.668075], [8.638661, 1.526, 15.357671], [7.381209, 1.526, 21.037779], [6.123757, 1.526, 26.717887], [6.538016, 0.0, 16.235742], [5.280564, 0.0, 21.91585], [16.362112, 0.0, 27.595958], [12.428334, 1.526, 16.273875], [11.170882, 1.526, 21.953983], [9.91343, 1.526, 27.634091], [15.968752, 0.0, 18.695332], [14.7113, 0.0, 24.37544], [9.630774, 1.526, 18.458979], [8.373322, 1.526, 24.139087], [12.747931, 0.0, 14.908662], [11.490479, 0.0, 20.58877], [10.233027, 0.0, 26.268878], [6.808842, 1.526, 15.106162], [5.55139, 1.526, 20.78627], [16.632938, 1.526, 26.466378], [6.913532, 0.0, 17.986829], [5.65608, 0.0, 23.666937], [12.927928, 1.526, 17.928325], [11.670476, 1.526, 23.608433], [9.505934, 0.0, 15.590768], [8.248482, 0.0, 21.270876], [6.99103, 0.0, 26.950984], [3.478924, 1.526, 15.675052], [14.560472, 1.526, 21.35516], [13.30302, 1.526, 27.035268]]}, "structure_after_relaxing_A": {"symbols": ["O", "O", "O", "O", "O", "O", "O", "O", "O", "O", "O", "O", "O", "O", "O", "O", "O", "O", "O", "O", "O", "O", "O", "O", "O", "O", "O", "O", "O", "O", "Al", "Al", "Al", "Ga", "Ga", "Ga", "Ga", "Ga", "Ga", "Ga", "Ga", "Ga", "Ga", "Ga", "Ga", "Ga", "Ga", "Ga", "Ga", "Ga", "O", "O", "O", "O", "O", "O", "O", "O", "O", "O", "O", "O", "O", "O", "O", "O", "O", "O", "O", "O", "O", "O", "O", "O", "O", "O", "O", "O", "O", "O", "In", "In", "Al", "Al", "In", "In", "In", "Al", "Al", "Al", "Al", "Al", "Al", "Al", "Al", "Al", "Al", "Ga", "Ga", "Ga"], "cell": [[12.339, 0.0, 0.0], [0.0, 3.052, 0.0], [5.695765, 0.0, 28.15123]], "positions": [[1.765951, -0.0, 0.492985], [12.78251, 0.0, 6.177304], [11.341892, 0.0, 11.759443], [8.028125, 1.526, 0.725795], [6.588016, 1.526, 6.236646], [5.252856, 1.526, 11.845917], [5.872829, 0.0, 1.458301], [4.439022, 0.0, 7.038174], [3.124071, 0.0, 12.677719], [11.914989, 1.526, 1.472998], [10.524982, 1.526, 7.014207], [9.090646, 1.526, 12.546211], [9.54431, 0.0, 2.404694], [8.124185, 0.0, 7.969779], [6.812311, 0.0, 13.65601], [3.416064, 1.526, 2.418671], [2.035161, 1.526, 8.009964], [12.983249, 1.526, 13.466668], [1.356751, -0.0, 3.132064], [12.300401, 0.0, 8.733771], [7.522794, 1.526, 3.139005], [6.11156, 1.526, 8.694683], [5.18617, -0.0, 4.13371], [3.791358, 0.0, 9.731438], [11.31839, 1.526, 4.149071], [9.916367, 1.526, 9.702867], [9.054356, 0.0, 4.960265], [7.633925, -0.0, 10.53565], [2.939064, 1.526, 4.996524], [13.914589, 1.526, 10.582371], [7.711381, 0.0, 1.818997], [6.288746, 0.0, 7.336628], [5.008382, 0.0, 12.980668], [1.517878, 1.526, 1.675603], [12.46406, 1.526, 7.329353], [10.985486, 1.526, 12.895615], [3.240748, -0.0, 3.834785], [14.210402, 0.0, 9.422183], [9.418259, 1.526, 3.817545], [7.993282, 1.526, 9.386865], [10.942675, -0.0, 1.138384], [9.529269, 0.0, 6.731939], [8.10668, 0.0, 12.312697], [4.851472, 1.526, 1.232766], [3.435956, 1.526, 6.764161], [14.464859, 1.526, 12.326079], [12.314051, 0.0, 4.407679], [10.907585, -0.0, 9.987065], [6.185359, 1.526, 4.445559], [4.800834, 1.526, 10.046845], [9.861879, -0.0, 17.332711], [8.635561, 0.0, 23.017617], [4.101271, 1.526, 17.365069], [15.13142, 1.526, 23.050831], [13.814356, 0.0, 18.224996], [12.548703, -0.0, 23.895378], [7.794262, 1.526, 18.218718], [6.538711, 1.526, 23.912491], [5.732671, 0.0, 19.370871], [16.80329, -0.0, 25.026921], [11.528741, 1.526, 19.030371], [10.281148, 1.526, 24.727249], [10.749342, 0.0, 14.31111], [9.437074, 0.0, 19.891051], [8.19613, -0.0, 25.571012], [4.906874, 1.526, 14.344153], [16.008106, 1.526, 20.211002], [14.728997, 1.526, 25.888577], [14.929004, 0.0, 15.398038], [13.612303, 0.0, 20.987967], [12.396844, 0.0, 26.678418], [8.580186, 1.526, 15.304864], [7.381209, 1.526, 21.037779], [6.107143, 1.526, 26.720056], [6.4865, -0.0, 16.213968], [5.280564, 0.0, 21.91585], [16.297926, -0.0, 27.491472], [12.404916, 1.526, 16.314972], [11.170882, 1.526, 21.953983], [9.942224, 1.526, 27.668113], [15.968752, 0.0, 18.695332], [14.671033, -0.0, 24.375012], [9.630774, 1.526, 18.458979], [8.387003, 1.526, 24.144284], [12.842142, 0.0, 14.995772], [11.490479, 0.0, 20.58877], [10.264737, 0.0, 26.300071], [6.719091, 1.526, 15.072585], [5.55139, 1.526, 20.78627], [16.620102, 1.526, 26.387561], [6.898506, -0.0, 17.978232], [5.65608, 0.0, 23.666937], [12.937354, 1.526, 17.947885], [11.670476, 1.526, 23.608433], [9.466879, 0.0, 15.598722], [8.248482, 0.0, 21.270876], [6.994542, -0.0, 26.922252], [3.57702, 1.526, 15.632123], [14.560472, 1.526, 21.35516], [13.32751, 1.526, 27.117493]]}}, "run_times": ["r²SCAN relaxation of a strained layer in the DFT code, 2 runs (20 atoms): 30 to 39 s each on 16 vCPUs (AMD EPYC).", "r²SCAN bands and permittivity of a strained layer in the DFT code, 2 runs (20 atoms): 116 to 163 s each on 16 vCPUs (AMD EPYC, Intel Xeon).", "r²SCAN, HSE06, dielectric-dependent hybrid and spin–orbit levels of a strained layer in the DFT code, 2 runs (20 atoms): 77 to 152 s each on 16 vCPUs (AMD EPYC, Intel Xeon).", "r²SCAN relaxation of the superlattice (100 atoms): 344 s on 16 vCPUs (Intel Xeon)."]}